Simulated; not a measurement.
{"formula": "CaYFe2O6", "space_group": "Pmn2_1", "property": "electric field gradients and quadrupole couplings", "method": {"name": "r²SCAN+U (U = 2.5 eV on Fe)", "program": "dft", "known_error": "In our tests on 74 crystals, none a known magnet or with a U, 83 quadrupole couplings lay typically 10% from the measured ones, but small ones can be far off, and in four salts with nearly degenerate d orbitals Fe's Mössbauer splittings were mostly 1.6 to 3 times too large."}, "notes": ["The gradients are for atoms at rest. Vzz is the tensor's principal value of largest size. A coupling is the size of eQVzz/h, for the isotope's tabulated quadrupole moment Q (Stone, IAEA, INDC(NDS)-0833, 2021). A site's number counts its element's sites in the structure's order.", "The remaining notes are on the crystal's structure and ground state.", "In our tests on oxides, the gap in r²SCAN with a U missed measured ones by 0.5 eV on average, and was about as often too wide as too narrow.", "r²SCAN+U can choose the wrong magnetic order, or give one to a crystal that really has none."], "caution": "The crystal's structure or ground state is in some doubt; see the notes after the results.", "values": {"sites": {"Ca": {"Vzz_1e21_V_per_m2": -2.12, "asymmetry": 0.53, "isotope": "43Ca", "quadrupole_coupling_size_MHz": 2.09, "highest_NQR_line_MHz": 0.434}, "Y": {"Vzz_1e21_V_per_m2": -5.7, "asymmetry": 0.21}, "Fe": {"Vzz_1e21_V_per_m2": 4.25, "asymmetry": 0.55}, "O1": {"Vzz_1e21_V_per_m2": 10.0, "asymmetry": 0.16, "Vzz_axis": "towards a neighbouring Fe", "isotope": "17O", "quadrupole_coupling_size_MHz": 6.19, "highest_NQR_line_MHz": 1.85}, "O2": {"Vzz_1e21_V_per_m2": 9.17, "asymmetry": 0.21, "Vzz_axis": "towards a neighbouring Fe", "isotope": "17O", "quadrupole_coupling_size_MHz": 5.68, "highest_NQR_line_MHz": 1.69}, "O3": {"Vzz_1e21_V_per_m2": 7.71, "asymmetry": 0.38, "isotope": "17O", "quadrupole_coupling_size_MHz": 4.77, "highest_NQR_line_MHz": 1.39}, "O4": {"Vzz_1e21_V_per_m2": 8.41, "asymmetry": 0.26, "Vzz_axis": "towards a neighbouring Fe", "isotope": "17O", "quadrupole_coupling_size_MHz": 5.21, "highest_NQR_line_MHz": 1.54}}}, "structure": {"cell": {"a": 7.46, "b": 5.604, "c": 5.297}, "sites": [["Ca", "2a", 0, 0.1918, 0], ["Y", "2a", 0, 0.6742, 0.4674], ["Fe", "4b", 0.2495, 0.2397, 0.4827], ["O", "2a", 0, 0.2733, 0.572], ["O", "2a", 0, 0.7771, 0.8839], ["O", "4b", 0.1983, 0.9361, 0.2888], ["O", "4b", 0.2049, 0.4475, 0.1989]], "relaxed_in": "r²SCAN+U (U = 2.5 eV on Fe)", "starting_structure": "a guess, made by putting other elements into another crystal's structure, and relaxing or resizing it with learned potentials"}, "ground_state": {"method": "r²SCAN+U", "program": "dft", "energy_above_hull_meV_per_atom": 5, "magnetic_order": "antiferromagnetic"}, "notes_on_the_results": {"notes": ["By Löwdin's projections, O1's p orbital along the axis of Vzz holds 1.54 electrons, and the two across it 1.75 each on average; O2's p orbital along the axis of Vzz holds 1.55 electrons, and the two across it 1.75 each on average; O4's p orbital along the axis of Vzz holds 1.56 electrons, and the two across it 1.74 each on average. These counts move charge from anions to cations, so they compare only between sites with like neighbours, and to about 0.03 electron. In our tests such counts followed large changes of a gradient, but not always those of about 10%.", "The gradients are those of the magnetic state, whose order, uneven filling of the orbitals or slight distortion can give a site a gradient or an asymmetry that the structure's symmetry forbids. Where it makes a site's atoms differ, the largest is given. Vzz runs from +4.98 to +7.71 at O3, from +5.00 to +8.41 at O4 and from +4.07 to +4.25 at Fe. An NQR line leaves out the hyperfine field of that order, which would split it.", "The remaining notes are on the crystal's structure and ground state.", "A distortion to a lower symmetry strains the crystal by up to 0.8% and shifts atoms by up to 0.07 Å, which is averaged out in the structure that is given.", "The electrons with a U may settle in several states, and this is the lowest that a search found in this cell."]}, "run_times": {"this_property": ["r²SCAN+U single point with electric field gradients (20 atoms, 512 k-points, spin-polarised): 3.5 min on 16 vCPUs (AMD EPYC).", "r²SCAN+U single point (20 atoms, 512 k-points, spin-polarised): 4.8 min on 16 vCPUs (AMD EPYC).", "Together these used 2.2 vCPU-hours."]}}